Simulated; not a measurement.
{"formula": "TbCo4B4", "space_group": "P4_2/nmc", "property": "surface energy and work function", "of": {"face": "(1 0 1)", "termination": "half a plane of Tb2B2, with Co at 0.52 Å beneath it as cut"}, "method": {"name": "r²SCAN on a slab", "program": "our DFT code", "known_error": "In our r²SCAN tests on four faces of Fe and Ni, work functions were 0.25 to 1.0 eV too low, and Fe's mean surface energy matched measurement; other magnets' are untested."}, "notes": ["The surface stress is rough: in our test on one face of a metal, it went from 0.8 to 1.9 N/m with the mesh and the thickness.", "The moments are sizes, for each element's outermost atoms, however deep those lie. Each is within a sphere whose radius is about 0.4 of its atom's shortest bond, so a change in that bond at the face changes the value by that alone.", "The cut leaves half of one plane on each side, and a face that ends in a whole plane can have very different values.", "The cut breaks 28.0 Tb–Co (2.81 to 2.96 Å), 23.3 Co–B (2.03 to 2.12 Å), 23.3 Tb–B (2.87 to 2.92 Å) and 4.7 Co–Co (2.54 Å) bonds per nm², for the two new faces together.", "The slab is bare and stoichiometric. A learned potential (PET-OMat) chose its cut and starting positions, from which r²SCAN relaxed it. A reconstruction may have been missed, and no other thickness was tried.", "The remaining notes are on the crystal's structure and ground state.", "A real form can lie above another if it is made at high pressure or temperature. DFT can also misrank two forms, as r²SCAN puts rutile above anatase, and hcp Co above bcc.", "Tb is calculated as trivalent, with its 4f electrons held in the core, so their moment and levels are left out. Its PAW file is pslibrary's, regenerated with an added f projector that was set by agreement with VASP.", "r²SCAN puts the magnetic metals Cr, Fe and Co too low in energy beside many of their compounds, so one that has been made can seem unstable, most of all where that element is among its competing phases.", "r²SCAN can give a metal moments that are too large, or that the real one lacks, and can choose the wrong order."], "caution": "Some of these results are doubtful; see the notes after them.", "structure": {"origin_choice": 2, "cell": {"a": 4.998, "c": 6.935}, "sites": [["Tb", "2a", 0.75, 0.25, 0.75], ["Co", "8g", 0.25, 0.5045, 0.6158], ["B", "8g", 0.25, 0.0745, 0.9097]], "relaxed_in": "r²SCAN", "starting_structure": "a calculated one from the Materials Project", "slab": {"atoms": 72, "thickness_A": 16.2, "surface_cell": {"a": 5.0, "b": 8.58, "gamma": 90.0}}}, "values": {"surface_energy_J_per_m2": 2.72, "work_function_eV": 3.5, "tensile_surface_stress_averaged_over_directions_N_per_m": 3.5, "outer_atoms_move_out_from_slab_middle_A": {"Tb": 0.05, "B": -0.24}, "moment_within_spheres_of_topmost_atoms_μB": {"Co": 0.44}, "their_moment_within_spheres_in_the_crystal_μB": {"Co": 0.79}}, "ground_state": {"method": "r²SCAN", "program": "our DFT code", "energy_above_hull_meV_per_atom": 16, "magnetic_order_without_4f_moments": "antiferromagnetic", "kind_of_order_is_decided_in_this_method": false}, "notes_on_the_results": {"notes": ["Those differ slightly, which adds to the error of any difference between the runs, and can by itself fail a check.", "The slab was started in the crystal's magnetic order, and no other was tried, but the spins of some Co atoms near a face turned over.", "Another cut of this face gives 2.74 J/m².", "The remaining notes are on the crystal's structure and ground state.", "The crystal lies 16 meV per atom above another structure of this formula, one built by analogy with a form of SmCo₄B₄, in space group P4_2/n.", "The magnetic order is undecided, since the lowest states are too close to rank with confidence.", "In its magnetic order, a distortion strains the crystal by up to 0.4% and shifts atoms by up to 0.04 Å, which is averaged out in the structure that is given."]}, "run_times": {"this_property": ["The learned potential PET-OMat, first guess at the structure, which DFT may not use (36 atoms): 16 s on 4 vCPUs (AMD EPYC).", "The learned potential PET-OMat, screening and relaxations of candidate slabs, 5 runs: from 9 s (at most 96 atoms) to 3.8 min (at most 138 atoms, 4 faces) on 16 vCPUs, summing to 8.2 min.", "Our DFT code, r²SCAN relaxation in a fixed cell, 4 runs (spin-polarised, cell with vacuum): from 4.6 min (72 atoms, 32 k-points, 8 steps) to 7.2 min (72 atoms, 40 k-points, 6 steps) on 16 vCPUs, summing to 24 min.", "Our DFT code, r²SCAN single point, 8 runs (spin-polarised): from 2.1 min (36 atoms, 693 k-points) to 13 min (72 atoms, 66 k-points, cell with vacuum) on 16 vCPUs (AMD EPYC), summing to 46 min.", "Our DFT code, r²SCAN relaxation in a fixed cell (72 atoms, 40 k-points, spin-polarised, cell with vacuum, 7 steps): 67 min on 16 vCPUs (AMD EPYC).", "Together these used 39 vCPU-hours.", "These runs were for 5 cuts of its faces together."]}}